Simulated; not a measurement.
{"formula": "Y2PdAu3Ge4", "space_group": "P-4m2", "property": "relaxed structure and formation energy", "method": {"name": "r²SCAN", "program": "our DFT code", "known_error": "On alloys and other crystals with few anions or none in our tests, it missed measured formation enthalpies by 0.05 eV per atom and volumes by 1.5% on average. Its competing phases and elements may have used any of our builds. Put on one zero, their energies agreed within 0.13 meV per atom in nine of ten, but about one magnetic run in fifty ended in another state."}, "notes": ["A learned potential took the relaxation's first steps, and DFT finished it. No distortion of lower symmetry was looked for, except any that an order of spins or orbitals brings, so the crystal may be unstable against one.", "The values with spin–orbit coupling rest on a further run, with no atom moved. All the others leave it out. In our tests on six compounds, our DFT code and VASP differed by 0.01 eV per atom on average in the coupling's effect on the formation energy.", "The hull is built from a list of measured and predicted phases of these elements, in the same method. Most of those were relaxed by a learned potential and then loosely by DFT, which in a few left the potential's cell as it was.", "In our tests the cohesive energies of 22 transition metals missed by 0.4 eV per atom on average, and a compound carries its elements' errors in proportion.", "The states at the Fermi level are averaged over about 0.1 eV.", "A label such as Au1 counts that element's sites, in the structure's order.", "The formation energy is relative to hcp Y (ferromagnetic in r²SCAN, unlike the real metal; the moments lower that metal by about 40 meV per Y atom), fcc Pd (ferromagnetic in r²SCAN, unlike the real metal; the moments lower that metal by about 10 meV per Pd atom), fcc Au and diamond Ge.", "Our list of phases has no other structure of this formula, so none was compared."], "values": {"formation_energy_eV_per_atom": -0.57, "energy_above_hull_meV_per_atom": 80, "cohesive_energy_eV_per_atom": 4.38, "band_gap_eV": 0.0, "states_at_fermi_level_per_eV_per_atom": 0.35, "unenhanced_sommerfeld_coefficient_mJ_per_K2_per_mol_of_atoms": 0.83, "density_g_per_cm3": 9.9, "volume_Å3_per_atom": 19.55, "magnetic_order": "none", "formation_energy_with_spin_orbit_eV_per_atom": -0.59, "band_gap_with_spin_orbit_eV": 0.0, "states_at_fermi_level_with_spin_orbit_per_eV_per_atom": 0.34, "dimensions_of_bonding": 3, "is_polar": false, "nearest_neighbours_Å": {"Au–Ge": 2.47, "Pd–Ge": 2.56, "Y–Ge": 3.16}, "neighbours": {"Y": "8 Ge (4 at 3.16 and 4 at 3.65 Å), 6 Au (4 at 3.27 and 2 at 3.30 Å) and 2 Pd at 3.30 Å [1 more Ge at 4.02 Å]", "Pd": "4 Ge at 2.56 Å, 4 Au at 2.97 Å and 4 Y at 3.30 Å", "Au1": "4 Ge at 2.56 Å, 4 Pd at 2.97 Å and 4 Y at 3.30 Å", "Au2": "5 Ge (1 at 2.47 and 4 at 2.65 Å) and 4 Y at 3.27 Å", "Ge1 and Ge2": "4 Au at 2.65 Å, 4 Ge at 2.97 Å and 4 Y at 3.65 Å", "Ge3": "3 Au (1 at 2.47 and 2 at 2.56 Å), 2 Pd at 2.56 Å and 4 Y at 3.16 Å"}, "lowest_mixture_of_other_formulas": [{"formula": "YAu2Ge", "space_group": "Pnma", "share_of_atoms": 0.4, "formation_energy_eV_per_atom": -0.725, "structure_is_by_analogy": true}, {"formula": "YAuGe", "space_group": "P6_3mc", "share_of_atoms": 0.3, "formation_energy_eV_per_atom": -0.919, "structure_is_from": "the Materials Project"}, {"formula": "PdGe", "space_group": "Pnma", "share_of_atoms": 0.2, "formation_energy_eV_per_atom": -0.418, "structure_is_from": "the Materials Project"}, {"formula": "Ge", "share_of_atoms": 0.1}], "energy_above_that_mixture_meV_per_atom": 80}, "structure": {"cell": {"a": 4.2, "c": 11.084}, "sites": [["Y", "2g", 0, 0.5, 0.2301], ["Pd", "1a", 0, 0, 0], ["Au", "1b", 0.5, 0.5, 0], ["Au", "2g", 0, 0.5, 0.6453], ["Ge", "1c", 0.5, 0.5, 0.5], ["Ge", "1d", 0, 0, 0.5], ["Ge", "2g", 0, 0.5, 0.8679]], "relaxed_in": "r²SCAN", "before_relaxation": {"source": "a calculated one from the Alexandria database", "space_group": "P-4m2", "cell": {"a": 4.219, "c": 11.283}, "sites": [["Y", "2g", 0, 0.5, 0.2281], ["Pd", "1a", 0, 0, 0], ["Au", "1b", 0.5, 0.5, 0], ["Au", "2g", 0, 0.5, 0.647], ["Ge", "1c", 0.5, 0.5, 0.5], ["Ge", "1d", 0, 0, 0.5], ["Ge", "2g", 0, 0.5, 0.8675]]}}, "notes_on_the_results": {"notes": ["No lower state came from starting with parallel spins."]}, "run_times": {"relaxation_and_ground_state": ["The learned potential PET-MAD, first guess at the structure, which DFT may not use (10 atoms): 15 s on 4 vCPUs (Intel Xeon).", "Our DFT code, r²SCAN single point, 5 runs (10 atoms): from 13 s (64 k-points, spin-polarised) to 21 s (432 k-points) on 4 vCPUs (AMD EPYC), summing to 82 s.", "Our DFT code, r²SCAN relaxation (10 atoms, 196 k-points, 7 steps): 34 s on 4 vCPUs (AMD EPYC).", "Our DFT code, r²SCAN single point with band energies (10 atoms, 256 k-points, bands at 121 k-points): 13 s on 16 vCPUs (AMD EPYC).", "Our DFT code, r²SCAN single point with density of states (10 atoms, 147 k-points, 1,176-point k-mesh for the density of states): 10 s on 16 vCPUs (AMD EPYC).", "Our DFT code, r²SCAN+SOC single point with density of states (10 atoms, 147 k-points, 1,176-point k-mesh for the density of states): 36 s on 16 vCPUs (AMD EPYC).", "Together these used 24 vCPU-minutes."]}}